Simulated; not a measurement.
{"formula": "Sr2SnO4", "space_group": "Cmce", "property": "band gap under pressure", "method": {"name": "r²SCAN, from cells of slightly less and more volume with the shape and atoms relaxed, at 0 K", "program": "dft", "known_error": "In our tests of r²SCAN on nine mostly stiff crystals without moments, the gap's dE/d ln V was on average 1.0 eV from the measured one and its dE/dP 7 meV per GPa, though a soft crystal's error per GPa can be many times that."}, "notes": ["The slopes leave out spin–orbit coupling, which can change them.", "The remaining notes are on the crystal's structure and ground state.", "The gap in r²SCAN is typically 20 to 30% too narrow, by our tests."], "caution": "Some of these results are doubtful; see the notes after them.", "values": {"gap_slope_with_pressure_meV_per_GPa": 72.7, "gap_slope_with_log_volume_eV": -8.99, "least_direct_gap_slope_with_log_volume_eV": -8.73, "hydrostatic_bulk_modulus_GPa": 124}, "measured": ["Measured on Sr2SnO4 (I4/mmm): bulk modulus 122 GPa (powder, synchrotron XRD in a diamond anvil cell)."], "structure": {"cell": {"a": 5.718, "b": 12.535, "c": 5.807}, "sites": [["Sr", "8f", 0, 0.1469, 0.4873], ["Sn", "4a", 0, 0, 0], ["O", "8e", 0.25, 0.4833, 0.25], ["O", "8f", 0, 0.1628, 0.0468]], "relaxed_in": "r²SCAN", "starting_structure": "a calculated one from the Materials Project"}, "ground_state": {"method": "r²SCAN", "program": "dft", "energy_above_hull_meV_per_atom": 0, "band_gap_eV": 3.67, "band_gap_with_spin_orbit_eV": 3.67, "magnetic_order": "none"}, "notes_on_the_results": {"notes": ["With 2% less and more volume (steps of 0.02 in ln V), and the shape and atoms relaxed, the pressure changes by +2.59 and −2.35 GPa, which is a bulk modulus of 124 GPa. Each 1% of volume changes a by 0.39%, b by 0.26% and c by 0.35%.", "The r²SCAN gap changes by +183 meV when squeezed and by −177 meV when stretched, so dE/d ln V is −8.99 eV and dE/dP is 72.7 meV per GPa.", "The least direct gap changes by +178 meV when squeezed and by −171 meV when stretched, so its dE/d ln V is −8.73 eV and its dE/dP is 70.7 meV per GPa.", "Its elastic constants didn't settle whether the structure is mechanically stable, and these results are for it with its symmetry kept."]}, "run_times": {"this_property": ["r²SCAN relaxation in a fixed cell, 6 runs (14 atoms, 200 k-points): from 5 s (1 step) to 28 s (6 steps) on 16 vCPUs (AMD EPYC), summing to 88 s.", "r²SCAN single point with band energies, 3 runs (14 atoms, 48 k-points, bands at 37 k-points): 15 to 17 s each on 4 vCPUs (AMD EPYC), summing to 48 s.", "Together these used 27 vCPU-minutes."]}}